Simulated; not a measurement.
{"formula": "CaMg2BiP", "space_group": "P3m1", "property": "Pockels effect", "method": {"name": "r²SCAN perturbation theory for χ⁽²⁾, the Raman tensors and the Born charges, and r²SCAN+rVV10 finite displacements for the vibrations at Γ, in a clamped cell at 0 K and at low optical frequency", "program": "The DFT code, with our own scripts for combining those by Veithen, Gonze and Ghosez's formula", "known_error": "In our tests on three crystals whose gaps in r²SCAN are under 1.5 eV, CdSe's r was 0.9 times the measured one, GaAs's 1.4 times, and CuCl's had the wrong sign."}, "notes": ["r is in Voigt's notation, with x along a and z along c. Symmetry gives the entries that aren't listed, and all change sign in the inverted crystal.", "Each largest value is over all polarisations of the light and directions of the field. The field's sense, which isn't given, is the one that makes r positive, and its parts' signs follow that.", "A field E changes the refractive index n by −n³rE/2.", "If spin–orbit coupling, which this response leaves out, makes the real gap narrower than r²SCAN's is without it, the electrons' response is probably larger, and if it closes or inverts the gap these values don't hold.", "The tests that give the known error had no compound of Bi.", "The remaining notes are on the crystal's structure and ground state.", "Without spin–orbit coupling, the gap in r²SCAN+rVV10 of a compound of Pb, Bi or Po can be far wider than the real one, as it is in PbTe and Bi₂Te₃.", "With spin–orbit coupling a gap in r²SCAN+rVV10 is usually too narrow, so it needn't be nearer the real one than the gap without."], "structure": {"cell": {"a": 4.475, "c": 7.311}, "sites": [["Ca", "1a", 0, 0, 0], ["Mg", "1b", "1/3", "2/3", 0.3309], ["Mg", "1c", "2/3", "1/3", 0.5899], ["Bi", "1b", "1/3", "2/3", 0.7403], ["P", "1c", "2/3", "1/3", 0.2336]], "relaxed_in": "r²SCAN+rVV10", "starting_structure": "a calculated one from the Open Quantum Materials Database"}, "values": {"largest_r_pm_per_V": 2.79, "largest_n3r_pm_per_V": 76.1, "largest_n3r_over_the_permittivity_along_the_field_pm_per_V": 4.52, "of_the_largest_r": {"light_polarised": "along c", "field": "along c", "electrons_part_pm_per_V": 1.93, "ions_part_pm_per_V": 0.86, "clamped_permittivity_along_the_field": 16.8, "vibrations_that_give_most": [{"frequency_cm-1": 144, "part_pm_per_V": 1.76, "kinetic_energy": "35% on Ca, 35% on Bi and 21% on Mg"}, {"frequency_cm-1": 204, "part_pm_per_V": -1.3, "kinetic_energy": "48% on P, 28% on Ca and 22% on Mg"}]}, "r_pm_per_V": {"r33": 2.79, "r51": 1.07, "r22": -1.05, "r13": 0.37}, "electrons_parts_pm_per_V": {"r33": 1.93, "r51": 0.9, "r22": -0.84, "r13": 0.92}, "ions_parts_pm_per_V": {"r33": 0.86, "r51": 0.17, "r22": -0.21, "r13": -0.56}, "refractive_indices_for_light_polarised": {"across c": 2.968, "along c": 3.01}}, "ground_state": {"method": "r²SCAN+rVV10", "program": "dft", "energy_above_hull_meV_per_atom": 65, "magnetic_order": "none"}, "notes_on_the_results": {"notes": ["The electrons' response keeps r²SCAN's own gap, which is about 1.1 eV on its k-mesh, though a mesh can miss the band edges. The cell is clamped, as above its acoustic resonances, so the part that a piezoelectric strain adds is left out.", "The product n³r is largest for about the same light and field as r.", "The ratio of n³r to the clamped permittivity along the field is largest for about the same light and field as r."]}, "run_times": {"this_property": ["r²SCAN DFPT Raman tensors and χ⁽²⁾ with their ground state (5 atoms, 100 k-points, 847-point k-mesh for the density and further k-points of its own for the field's response): 3.6 min on 16 vCPUs (AMD EPYC).", "r²SCAN+rVV10 finite-difference Γ-point phonons with their ground state (5 atoms, 240 k-points): 22 s on 16 vCPUs (AMD EPYC).", "r²SCAN DFPT permittivity and Born charges with their ground state (5 atoms, 240 k-points, 648-point k-mesh for the density and further k-points of its own for the field's response): 27 s on 16 vCPUs (AMD EPYC).", "Together these used 71 vCPU-minutes."]}}